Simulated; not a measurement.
{"series": "ZrO2 with 2 La on cation sites and 2 Nb on cation sites, in a cell of 32 formula units, as a (001) film", "what_changes": "the strain", "about": "These values are gathered from the members' own records, and the series may have further members that aren't given here. A pair of members is compared in the methods that have both. The methods disagree on it if two put it in opposite orders, each by more than any stated margin, and it's otherwise too close to tell if one is within that margin. Signs are counted likewise. A percentage is null where the mean size is within the margin. Agreement between methods doesn't show that they're right.", "quantities": [{"quantity": "the monoclinic (P2₁/c) phase's energy over that of the polar phase in the film's named orientation, in meV per formula unit", "methods_and_checks": ["DFT, from structures that the learned potential PET-MAD proposed. Each semilocal functional has its own relaxations, and any other method is a single point on those of r²SCAN+rVV10. A film is a bulk cell, strained from its own composition's stress-free polar phase. This phase takes its lowest orientation on that plane in r²SCAN+rVV10, while the polar one that it's set against isn't turned. The other methods mostly keep that orientation, which needn't be their lowest. The nearest checks against measurements follow, for r²SCAN+rVV10. The tetragonal phase's energy over the monoclinic's at 0 K, against the heats of that change in hot HfO2 and ZrO2: 28% too high on 2 values (mark 30%); the change is 98% off. This missed our marks. Whether the dopants with which one lab found a high remanent polarisation (Y, La, Sr, Ba, Nd, Sm and Er) favour polar over monoclinic HfO2, at 6.25%, more than those with a low one (Al, Ga, In, Mg, Co and Ni): 42 of 42 pairs go the right way. This met our marks. The order within either group wasn't tested. Which way HfO2's phases move with more Y, Sr, Ba, Mg or Ce, against experiment: 5 of 6 go the right way. This met our marks. The wrong one is Mg's."], "members": [{"member": "-2%", "r²SCAN+rVV10": -5.1, "r²SCAN": -22.6, "PBEsol": -21.9, "LDA": -5.9, "HSE06": -36.1}, {"member": "0%", "r²SCAN+rVV10": -11.4, "r²SCAN": -23.7, "PBEsol": -28.2, "LDA": -15.7, "HSE06": -32.7}, {"member": "2%", "note": "A cell that was begun as the tetragonal phase ended nearest to the monoclinic one, 2.5 meV per formula unit lower in r²SCAN+rVV10, and isn't counted.", "r²SCAN+rVV10": -44.5, "r²SCAN": -59.5, "PBEsol": -63.0, "LDA": -50.8, "HSE06": -77.6}], "agreement": {"margin": 2.0, "all methods": {"on_each_member's_sign": {"agree": 3, "disagree": 0}, "on_each_pair's_order": {"agree": 2, "disagree": 1}}, "r²SCAN against r²SCAN+rVV10": {"on_each_member's_sign": {"agree": 3, "disagree": 0}, "on_each_pair's_order": {"agree": 2, "disagree": 0, "too_close_to_tell": 1}, "mean_difference": -14.9, "mean_absolute_difference_as_percent_of_the_mean_size": 73.4, "mean_absolute_difference_in_changes_between_members_as_percent_of_their_mean_size": 13.2}, "PBEsol against r²SCAN+rVV10": {"on_each_member's_sign": {"agree": 3, "disagree": 0}, "on_each_pair's_order": {"agree": 3, "disagree": 0}, "mean_difference": -17.4, "mean_absolute_difference_as_percent_of_the_mean_size": 85.4, "mean_absolute_difference_in_changes_between_members_as_percent_of_their_mean_size": 4.3}, "LDA against r²SCAN+rVV10": {"on_each_member's_sign": {"agree": 3, "disagree": 0}, "on_each_pair's_order": {"agree": 3, "disagree": 0}, "mean_difference": -3.8, "mean_absolute_difference_as_percent_of_the_mean_size": 18.7, "mean_absolute_difference_in_changes_between_members_as_percent_of_their_mean_size": 14.0}, "HSE06 against r²SCAN+rVV10": {"on_each_member's_sign": {"agree": 3, "disagree": 0}, "on_each_pair's_order": {"agree": 2, "disagree": 1}, "mean_difference": -28.5, "mean_absolute_difference_as_percent_of_the_mean_size": 140.0, "mean_absolute_difference_in_changes_between_members_as_percent_of_their_mean_size": 29.9}}}, {"quantity": "the tetragonal (P4₂/nmc) phase's energy over that of the polar phase in the film's named orientation, in meV per formula unit", "methods_and_checks": ["DFT, from structures that the learned potential PET-MAD proposed. Each semilocal functional has its own relaxations, and any other method is a single point on those of r²SCAN+rVV10. A film is a bulk cell, strained from its own composition's stress-free polar phase. This phase takes its lowest orientation on that plane in r²SCAN+rVV10, while the polar one that it's set against isn't turned. The other methods mostly keep that orientation, which needn't be their lowest. The nearest checks against measurements follow, for r²SCAN+rVV10. The tetragonal phase's energy over the monoclinic's at 0 K, against the heats of that change in hot HfO2 and ZrO2: 28% too high on 2 values (mark 30%); the change is 98% off. This missed our marks. Whether the dopants with which one lab found a high remanent polarisation (Y, La, Sr, Ba, Nd, Sm and Er) favour polar over monoclinic HfO2, at 6.25%, more than those with a low one (Al, Ga, In, Mg, Co and Ni): 42 of 42 pairs go the right way. This met our marks. The order within either group wasn't tested. Which way HfO2's phases move with more Y, Sr, Ba, Mg or Ce, against experiment: 5 of 6 go the right way. This met our marks. The wrong one is Mg's."], "members": [{"member": "-2%", "r²SCAN+rVV10": -13.3, "r²SCAN": -8.4, "PBEsol": -12.9, "LDA": -29.0, "HSE06": -8.4}, {"member": "0%", "r²SCAN+rVV10": 6.0, "r²SCAN": 7.4, "PBEsol": 8.0, "LDA": -0.3, "HSE06": 8.8}, {"member": "2%", "note": "No value, as the tetragonal phase relaxed to a structure nearer to the monoclinic phase."}], "agreement": {"margin": 2.0, "all methods": {"on_each_member's_sign": {"agree": 1, "disagree": 0, "too_close_to_tell": 1}, "on_each_pair's_order": {"agree": 1, "disagree": 0}}, "r²SCAN against r²SCAN+rVV10": {"on_each_member's_sign": {"agree": 2, "disagree": 0}, "on_each_pair's_order": {"agree": 1, "disagree": 0}, "mean_difference": 3.15, "mean_absolute_difference_as_percent_of_the_mean_size": 32.6, "mean_absolute_difference_in_changes_between_members_as_percent_of_their_mean_size": 18.1}, "PBEsol against r²SCAN+rVV10": {"on_each_member's_sign": {"agree": 2, "disagree": 0}, "on_each_pair's_order": {"agree": 1, "disagree": 0}, "mean_difference": 1.2, "mean_absolute_difference_as_percent_of_the_mean_size": 12.4, "mean_absolute_difference_in_changes_between_members_as_percent_of_their_mean_size": 8.3}, "LDA against r²SCAN+rVV10": {"on_each_member's_sign": {"agree": 1, "disagree": 0, "too_close_to_tell": 1}, "on_each_pair's_order": {"agree": 1, "disagree": 0}, "mean_difference": -11.0, "mean_absolute_difference_as_percent_of_the_mean_size": 114.0, "mean_absolute_difference_in_changes_between_members_as_percent_of_their_mean_size": 48.7}, "HSE06 against r²SCAN+rVV10": {"on_each_member's_sign": {"agree": 2, "disagree": 0}, "on_each_pair's_order": {"agree": 1, "disagree": 0}, "mean_difference": 3.85, "mean_absolute_difference_as_percent_of_the_mean_size": 39.9, "mean_absolute_difference_in_changes_between_members_as_percent_of_their_mean_size": 10.9}}}, {"quantity": "the best-oriented polar phase's energy over that of the polar phase in the film's named orientation, in meV per formula unit", "methods_and_checks": ["DFT, from structures that the learned potential PET-MAD proposed. Each semilocal functional has its own relaxations, and any other method is a single point on those of r²SCAN+rVV10. A film is a bulk cell, strained from its own composition's stress-free polar phase. This phase takes its lowest orientation on that plane in r²SCAN+rVV10, while the polar one that it's set against isn't turned. The other methods mostly keep that orientation, which needn't be their lowest. The nearest checks against measurements follow, for r²SCAN+rVV10. The tetragonal phase's energy over the monoclinic's at 0 K, against the heats of that change in hot HfO2 and ZrO2: 28% too high on 2 values (mark 30%); the change is 98% off. This missed our marks. Whether the dopants with which one lab found a high remanent polarisation (Y, La, Sr, Ba, Nd, Sm and Er) favour polar over monoclinic HfO2, at 6.25%, more than those with a low one (Al, Ga, In, Mg, Co and Ni): 42 of 42 pairs go the right way. This met our marks. The order within either group wasn't tested. Which way HfO2's phases move with more Y, Sr, Ba, Mg or Ce, against experiment: 5 of 6 go the right way. This met our marks. The wrong one is Mg's."], "members": [{"member": "-2%", "r²SCAN+rVV10": -21.5, "r²SCAN": -19.5, "PBEsol": -20.7, "LDA": -22.9, "HSE06": -19.2}, {"member": "0%", "r²SCAN+rVV10": 0.0, "r²SCAN": 0.0, "PBEsol": 0.0, "LDA": 0.0, "HSE06": 0.0}, {"member": "2%", "r²SCAN+rVV10": -9.8, "r²SCAN": -9.7, "PBEsol": -9.2, "LDA": -8.7, "HSE06": -10.6}], "agreement": {"margin": 2.0, "all methods": {"on_each_member's_sign": {"agree": 2, "disagree": 0, "too_close_to_tell": 1}, "on_each_pair's_order": {"agree": 3, "disagree": 0}}, "r²SCAN against r²SCAN+rVV10": {"on_each_member's_sign": {"agree": 2, "disagree": 0, "too_close_to_tell": 1}, "on_each_pair's_order": {"agree": 3, "disagree": 0}, "mean_difference": 0.7, "mean_absolute_difference_as_percent_of_the_mean_size": 6.7, "mean_absolute_difference_in_changes_between_members_as_percent_of_their_mean_size": 9.3}, "PBEsol against r²SCAN+rVV10": {"on_each_member's_sign": {"agree": 2, "disagree": 0, "too_close_to_tell": 1}, "on_each_pair's_order": {"agree": 3, "disagree": 0}, "mean_difference": 0.467, "mean_absolute_difference_as_percent_of_the_mean_size": 4.5, "mean_absolute_difference_in_changes_between_members_as_percent_of_their_mean_size": 3.7}, "LDA against r²SCAN+rVV10": {"on_each_member's_sign": {"agree": 2, "disagree": 0, "too_close_to_tell": 1}, "on_each_pair's_order": {"agree": 3, "disagree": 0}, "mean_difference": -0.1, "mean_absolute_difference_as_percent_of_the_mean_size": 8.0, "mean_absolute_difference_in_changes_between_members_as_percent_of_their_mean_size": 11.6}, "HSE06 against r²SCAN+rVV10": {"on_each_member's_sign": {"agree": 2, "disagree": 0, "too_close_to_tell": 1}, "on_each_pair's_order": {"agree": 3, "disagree": 0}, "mean_difference": 0.5, "mean_absolute_difference_as_percent_of_the_mean_size": 9.9, "mean_absolute_difference_in_changes_between_members_as_percent_of_their_mean_size": 14.4}}}, {"quantity": "the polar phase's gap, in eV", "methods_and_checks": ["DFT, from structures that the learned potential PET-MAD proposed. Each semilocal functional has its own relaxations, and any other method is a single point on those of r²SCAN+rVV10. A film is a bulk cell, strained from its own composition's stress-free polar phase. The gap counts a defect's level. The nearest checks against measurements follow. The HSE06 gap, against a film of Hf0.5Zr0.5O2: 6% too high on 1 value (mark 10%). This met our marks."], "members": [{"member": "-2%", "r²SCAN+rVV10": 3.55, "r²SCAN": 3.54, "PBEsol": 3.11, "LDA": 3.13, "HSE06": 4.64}, {"member": "0%", "r²SCAN+rVV10": 3.54, "r²SCAN": 3.56, "PBEsol": 3.12, "LDA": 3.12, "HSE06": 4.63}, {"member": "2%", "r²SCAN+rVV10": 3.6, "r²SCAN": 3.65, "PBEsol": 3.18, "LDA": 3.14, "HSE06": 4.69}], "agreement": {"margin": 0.03, "all methods": {"on_each_member's_sign": {"agree": 3, "disagree": 0}, "on_each_pair's_order": {"agree": 0, "disagree": 0, "too_close_to_tell": 3}}, "r²SCAN against r²SCAN+rVV10": {"on_each_member's_sign": {"agree": 3, "disagree": 0}, "on_each_pair's_order": {"agree": 2, "disagree": 0, "too_close_to_tell": 1}, "mean_difference": 0.02, "mean_absolute_difference_as_percent_of_the_mean_size": 0.7, "mean_absolute_difference_in_changes_between_members_as_percent_of_their_mean_size": 100.0}, "PBEsol against r²SCAN+rVV10": {"on_each_member's_sign": {"agree": 3, "disagree": 0}, "on_each_pair's_order": {"agree": 2, "disagree": 0, "too_close_to_tell": 1}, "mean_difference": -0.427, "mean_absolute_difference_as_percent_of_the_mean_size": 12.0, "mean_absolute_difference_in_changes_between_members_as_percent_of_their_mean_size": 33.3}, "LDA against r²SCAN+rVV10": {"on_each_member's_sign": {"agree": 3, "disagree": 0}, "on_each_pair's_order": {"agree": 0, "disagree": 0, "too_close_to_tell": 3}, "mean_difference": -0.433, "mean_absolute_difference_as_percent_of_the_mean_size": 12.2, "mean_absolute_difference_in_changes_between_members_as_percent_of_their_mean_size": 66.7}, "HSE06 against r²SCAN+rVV10": {"on_each_member's_sign": {"agree": 3, "disagree": 0}, "on_each_pair's_order": {"agree": 2, "disagree": 0, "too_close_to_tell": 1}, "mean_difference": 1.09, "mean_absolute_difference_as_percent_of_the_mean_size": 30.6, "mean_absolute_difference_in_changes_between_members_as_percent_of_their_mean_size": 0.0}}}, {"quantity": "the barrier to uniform reversal by the tetragonal structure, in meV per formula unit", "methods_and_checks": ["DFT, from structures that the learned potential PET-MAD proposed. Each semilocal functional has its own relaxations, and any other method is a single point on those of r²SCAN+rVV10. A film is a bulk cell, strained from its own composition's stress-free polar phase. A barrier is its top over the starting state, so it leaves out the larger climb from any lower structure on the way. Barriers have no measured values. The nearest checks against measurements follow, for r²SCAN+rVV10. The steepest slope of a uniform reversal's energy against its polarisation, on the route where it's least, against the coercive fields along c of (111) HfO2 films with Ce, Y or Zr: 7.7 times as large on 5 values (mark 50%). This missed our marks. Films switch by nuclei and moving walls."], "members": [{"member": "-2%", "r²SCAN+rVV10": 26.8, "r²SCAN": 26.2, "PBEsol": 23.8, "LDA": 19.0, "HSE06": 23.2}, {"member": "0%", "r²SCAN+rVV10": 24.0, "r²SCAN": 23.5, "PBEsol": 23.5, "LDA": 21.2, "HSE06": 21.3}, {"member": "2%", "note": "Its own record lists a doubt. In r²SCAN+rVV10 the band by the tetragonal structure passes through a structure 32 meV per formula unit below both polar states. The barrier that is given counts from the start, and the climb out of that structure is larger. In r²SCAN the band by the tetragonal structure settled on another way than in r²SCAN+rVV10, so its top (2.5 meV per formula unit) isn't counted as this route's barrier. In LDA the band by the tetragonal structure settled on another way than in r²SCAN+rVV10, so its top (24.2 meV per formula unit) isn't counted as this route's barrier.", "r²SCAN+rVV10": 15.5, "PBEsol": 18.2, "HSE06": 12.9}], "agreement": {"margin": 2.0, "all methods": {"on_each_member's_sign": {"agree": 3, "disagree": 0}, "on_each_pair's_order": {"agree": 2, "disagree": 1}}, "PBEsol against r²SCAN+rVV10": {"on_each_member's_sign": {"agree": 3, "disagree": 0}, "on_each_pair's_order": {"agree": 2, "disagree": 0, "too_close_to_tell": 1}, "mean_difference": -0.267, "mean_absolute_difference_as_percent_of_the_mean_size": 9.4, "mean_absolute_difference_in_changes_between_members_as_percent_of_their_mean_size": 50.4}, "HSE06 against r²SCAN+rVV10": {"on_each_member's_sign": {"agree": 3, "disagree": 0}, "on_each_pair's_order": {"agree": 2, "disagree": 0, "too_close_to_tell": 1}, "mean_difference": -2.97, "mean_absolute_difference_as_percent_of_the_mean_size": 13.4, "mean_absolute_difference_in_changes_between_members_as_percent_of_their_mean_size": 8.8}, "r²SCAN against r²SCAN+rVV10": {"on_each_member's_sign": {"agree": 2, "disagree": 0}, "on_each_pair's_order": {"agree": 1, "disagree": 0}, "mean_difference": -0.55, "mean_absolute_difference_as_percent_of_the_mean_size": 2.2, "mean_absolute_difference_in_changes_between_members_as_percent_of_their_mean_size": 3.6}, "LDA against r²SCAN+rVV10": {"on_each_member's_sign": {"agree": 2, "disagree": 0}, "on_each_pair's_order": {"agree": 0, "disagree": 1}, "mean_difference": -5.3, "mean_absolute_difference_as_percent_of_the_mean_size": 20.9, "mean_absolute_difference_in_changes_between_members_as_percent_of_their_mean_size": 178.6}}}, {"quantity": "the barrier to uniform reversal across the cation planes, in meV per formula unit", "methods_and_checks": ["DFT, from structures that the learned potential PET-MAD proposed. Each semilocal functional has its own relaxations, and any other method is a single point on those of r²SCAN+rVV10. A film is a bulk cell, strained from its own composition's stress-free polar phase. A barrier is its top over the starting state, so it leaves out the larger climb from any lower structure on the way. Barriers have no measured values. The nearest checks against measurements follow, for r²SCAN+rVV10. The steepest slope of a uniform reversal's energy against its polarisation, on the route where it's least, against the coercive fields along c of (111) HfO2 films with Ce, Y or Zr: 7.7 times as large on 5 values (mark 50%). This missed our marks. Films switch by nuclei and moving walls."], "members": [{"member": "-2%", "r²SCAN+rVV10": 100.6, "r²SCAN": 109.6, "PBEsol": 104.2, "LDA": 106.4, "HSE06": 127.4}, {"member": "0%", "r²SCAN+rVV10": 120.6, "r²SCAN": 134.0, "PBEsol": 124.8, "LDA": 121.6, "HSE06": 154.1}, {"member": "2%", "r²SCAN+rVV10": 135.9, "r²SCAN": 157.4, "PBEsol": 138.0, "LDA": 124.5, "HSE06": 179.9}], "agreement": {"margin": 2.0, "all methods": {"on_each_member's_sign": {"agree": 3, "disagree": 0}, "on_each_pair's_order": {"agree": 3, "disagree": 0}}, "r²SCAN against r²SCAN+rVV10": {"on_each_member's_sign": {"agree": 3, "disagree": 0}, "on_each_pair's_order": {"agree": 3, "disagree": 0}, "mean_difference": 14.6, "mean_absolute_difference_as_percent_of_the_mean_size": 12.3, "mean_absolute_difference_in_changes_between_members_as_percent_of_their_mean_size": 35.4}, "PBEsol against r²SCAN+rVV10": {"on_each_member's_sign": {"agree": 3, "disagree": 0}, "on_each_pair's_order": {"agree": 3, "disagree": 0}, "mean_difference": 3.3, "mean_absolute_difference_as_percent_of_the_mean_size": 2.8, "mean_absolute_difference_in_changes_between_members_as_percent_of_their_mean_size": 5.9}, "LDA against r²SCAN+rVV10": {"on_each_member's_sign": {"agree": 3, "disagree": 0}, "on_each_pair's_order": {"agree": 3, "disagree": 0}, "mean_difference": -1.53, "mean_absolute_difference_as_percent_of_the_mean_size": 5.1, "mean_absolute_difference_in_changes_between_members_as_percent_of_their_mean_size": 48.7}, "HSE06 against r²SCAN+rVV10": {"on_each_member's_sign": {"agree": 3, "disagree": 0}, "on_each_pair's_order": {"agree": 3, "disagree": 0}, "mean_difference": 34.8, "mean_absolute_difference_as_percent_of_the_mean_size": 29.2, "mean_absolute_difference_in_changes_between_members_as_percent_of_their_mean_size": 48.7}}}, {"quantity": "the barrier on the lowest free path found, in meV per formula unit", "methods_and_checks": ["DFT, from structures that the learned potential PET-MAD proposed. Each semilocal functional has its own relaxations, and any other method is a single point on those of r²SCAN+rVV10. A film is a bulk cell, strained from its own composition's stress-free polar phase. A barrier is its top over the starting state, so it leaves out the larger climb from any lower structure on the way. On a free path the rows of atoms needn't reverse in step, so its barrier depends on the cell's size. The main method is r²SCAN+rVV10. The other methods have only the saddle that is highest in the main one. Barriers have no measured values. The nearest checks against measurements follow, for r²SCAN+rVV10. The steepest slope of a uniform reversal's energy against its polarisation, on the route where it's least, against the coercive fields along c of (111) HfO2 films with Ce, Y or Zr: 7.7 times as large on 5 values (mark 50%). This missed our marks. Films switch by nuclei and moving walls."], "members": [{"member": "-2%", "r²SCAN+rVV10": 17.5, "r²SCAN": 17.4, "PBEsol": 14.9, "LDA": 10.2, "HSE06": 15.8}, {"member": "0%", "r²SCAN+rVV10": 18.1, "r²SCAN": 15.8, "PBEsol": 17.6, "LDA": 15.7, "HSE06": 15.3}, {"member": "2%", "note": "Its own record lists a doubt. In PET-MAD the free path passes through a structure 51 meV per formula unit below both polar states. The barrier that is given counts from the start, and the climb out of that structure is larger. The structure found as the free path's top lies no higher than an end of its path in HSE06 (-7.5 meV per formula unit), so it's no top there, and isn't given as a barrier.", "r²SCAN+rVV10": 7.3, "r²SCAN": 0.5, "PBEsol": 7.0, "LDA": 16.1}], "agreement": {"margin": 2.0, "all methods": {"on_each_member's_sign": {"agree": 2, "disagree": 0, "too_close_to_tell": 1}, "on_each_pair's_order": {"agree": 0, "disagree": 1, "too_close_to_tell": 2}}, "r²SCAN against r²SCAN+rVV10": {"on_each_member's_sign": {"agree": 2, "disagree": 0, "too_close_to_tell": 1}, "on_each_pair's_order": {"agree": 2, "disagree": 0, "too_close_to_tell": 1}, "mean_difference": -3.07, "mean_absolute_difference_as_percent_of_the_mean_size": 21.4, "mean_absolute_difference_in_changes_between_members_as_percent_of_their_mean_size": 62.0}, "PBEsol against r²SCAN+rVV10": {"on_each_member's_sign": {"agree": 3, "disagree": 0}, "on_each_pair's_order": {"agree": 2, "disagree": 0, "too_close_to_tell": 1}, "mean_difference": -1.13, "mean_absolute_difference_as_percent_of_the_mean_size": 7.9, "mean_absolute_difference_in_changes_between_members_as_percent_of_their_mean_size": 21.3}, "LDA against r²SCAN+rVV10": {"on_each_member's_sign": {"agree": 3, "disagree": 0}, "on_each_pair's_order": {"agree": 0, "disagree": 1, "too_close_to_tell": 2}, "mean_difference": -0.3, "mean_absolute_difference_as_percent_of_the_mean_size": 43.1, "mean_absolute_difference_in_changes_between_members_as_percent_of_their_mean_size": 149.1}, "HSE06 against r²SCAN+rVV10": {"on_each_member's_sign": {"agree": 2, "disagree": 0}, "on_each_pair's_order": {"agree": 0, "disagree": 0, "too_close_to_tell": 1}, "mean_difference": -2.25, "mean_absolute_difference_as_percent_of_the_mean_size": 12.6, "mean_absolute_difference_in_changes_between_members_as_percent_of_their_mean_size": null}}}, {"quantity": "the polarisation that reverses by the tetragonal structure, in μC/cm²", "methods_and_checks": ["DFT, from structures that the learned potential PET-MAD proposed. Each semilocal functional has its own relaxations, and any other method is a single point on those of r²SCAN+rVV10. A film is a bulk cell, strained from its own composition's stress-free polar phase. The nearest checks against measurements follow, for r²SCAN+rVV10. The polarisation by the tetragonal route, against spontaneous ones inferred from Y-doped HfO2 films: 12% off on 3 values (mark 20%). This met our marks. That polarisation, against √3 times the remanent one of (111) HfO2 films with Ce, Y or Zr: 2.1 times as large on 5 values (mark 20%); the changes are 46% off; 2 of 2 go the right way. This missed our marks. A remanent value counts only the part of a film that is polar and switches."], "members": [{"member": "-2%", "r²SCAN+rVV10": 57.5, "r²SCAN": 55.8, "PBEsol": 57.4, "LDA": 58.0}, {"member": "0%", "r²SCAN+rVV10": 50.8, "r²SCAN": 48.4, "PBEsol": 51.4, "LDA": 53.5}, {"member": "2%", "r²SCAN+rVV10": 41.5, "r²SCAN": 36.8, "PBEsol": 42.6, "LDA": 47.2}], "agreement": {"margin": 0.3, "all methods": {"on_each_member's_sign": {"agree": 3, "disagree": 0}, "on_each_pair's_order": {"agree": 3, "disagree": 0}}, "r²SCAN against r²SCAN+rVV10": {"on_each_member's_sign": {"agree": 3, "disagree": 0}, "on_each_pair's_order": {"agree": 3, "disagree": 0}, "mean_difference": -2.93, "mean_absolute_difference_as_percent_of_the_mean_size": 5.9, "mean_absolute_difference_in_changes_between_members_as_percent_of_their_mean_size": 18.8}, "PBEsol against r²SCAN+rVV10": {"on_each_member's_sign": {"agree": 3, "disagree": 0}, "on_each_pair's_order": {"agree": 3, "disagree": 0}, "mean_difference": 0.533, "mean_absolute_difference_as_percent_of_the_mean_size": 1.2, "mean_absolute_difference_in_changes_between_members_as_percent_of_their_mean_size": 7.5}, "LDA against r²SCAN+rVV10": {"on_each_member's_sign": {"agree": 3, "disagree": 0}, "on_each_pair's_order": {"agree": 3, "disagree": 0}, "mean_difference": 2.97, "mean_absolute_difference_as_percent_of_the_mean_size": 5.9, "mean_absolute_difference_in_changes_between_members_as_percent_of_their_mean_size": 32.5}}}, {"quantity": "the polarisation that reverses across the cation planes, in μC/cm²", "methods_and_checks": ["DFT, from structures that the learned potential PET-MAD proposed. Each semilocal functional has its own relaxations, and any other method is a single point on those of r²SCAN+rVV10. A film is a bulk cell, strained from its own composition's stress-free polar phase. The nearest checks against measurements follow, for r²SCAN+rVV10. The polarisation by the tetragonal route, against spontaneous ones inferred from Y-doped HfO2 films: 12% off on 3 values (mark 20%). This met our marks. That polarisation, against √3 times the remanent one of (111) HfO2 films with Ce, Y or Zr: 2.1 times as large on 5 values (mark 20%); the changes are 46% off; 2 of 2 go the right way. This missed our marks. A remanent value counts only the part of a film that is polar and switches."], "members": [{"member": "-2%", "r²SCAN+rVV10": 65.8, "r²SCAN": 66.9, "PBEsol": 66.6, "LDA": 68.0}, {"member": "0%", "r²SCAN+rVV10": 67.8, "r²SCAN": 69.7, "PBEsol": 67.8, "LDA": 67.6}, {"member": "2%", "r²SCAN+rVV10": 72.7, "r²SCAN": 76.8, "PBEsol": 72.0, "LDA": 69.3}], "agreement": {"margin": 0.3, "all methods": {"on_each_member's_sign": {"agree": 3, "disagree": 0}, "on_each_pair's_order": {"agree": 2, "disagree": 1}}, "r²SCAN against r²SCAN+rVV10": {"on_each_member's_sign": {"agree": 3, "disagree": 0}, "on_each_pair's_order": {"agree": 3, "disagree": 0}, "mean_difference": 2.37, "mean_absolute_difference_as_percent_of_the_mean_size": 3.4, "mean_absolute_difference_in_changes_between_members_as_percent_of_their_mean_size": 43.5}, "PBEsol against r²SCAN+rVV10": {"on_each_member's_sign": {"agree": 3, "disagree": 0}, "on_each_pair's_order": {"agree": 3, "disagree": 0}, "mean_difference": 0.0333, "mean_absolute_difference_as_percent_of_the_mean_size": 0.7, "mean_absolute_difference_in_changes_between_members_as_percent_of_their_mean_size": 21.7}, "LDA against r²SCAN+rVV10": {"on_each_member's_sign": {"agree": 3, "disagree": 0}, "on_each_pair's_order": {"agree": 2, "disagree": 1}, "mean_difference": -0.467, "mean_absolute_difference_as_percent_of_the_mean_size": 2.8, "mean_absolute_difference_in_changes_between_members_as_percent_of_their_mean_size": 81.2}}}]}